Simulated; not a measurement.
{"formula": "PuHgInSb", "space_group": "Pmmm", "property": "electric field gradients and quadrupole couplings", "method": {"name": "r²SCAN+rVV10", "program": "dft", "known_error": "These runs use the DFT code's usual PAW data, as the ground state did."}, "notes": ["The gradients are for atoms at rest. Vzz is the tensor's principal value of largest size. A coupling is the size of eQVzz/h, for the isotope's tabulated quadrupole moment Q (Stone, IAEA, INDC(NDS)-0833, 2021).", "Spin–orbit coupling is left out, which can move the gradients at and beside Pu, Hg, In and Sb. In our tests it moved some heavy elements' by next to nothing, and Bi's in Bi₂Se₃ by over half.", "We haven't compared a gradient at Hg with measurement, so the known error doesn't cover it.", "The gradients are those of the magnetic state, whose order, uneven filling of the orbitals or slight distortion can give a site a gradient or an asymmetry that the structure's symmetry forbids. Where it makes a site's atoms differ, the largest is given. An NQR line leaves out the hyperfine field of that order, which would split it.", "The remaining notes are on the crystal's structure and ground state.", "A partly filled 5f shell has several states in r²SCAN, and a calculation can end in one that is up to 0.1 eV per atom above the lowest, with another gap and another ranking of the magnetic orders. In our tests, r²SCAN's volumes for metals with moments on plutonium ran from 6% too small to 10% too large.", "The ground state's moments on plutonium are the spins alone, without the orbital moments that spin–orbit coupling brings. The real moments on plutonium, and their order, may be quite different, and in many such metals they vanish.", "DFT can miss strong correlation in the 5f bands of plutonium, so the real states at the Fermi level may be quite different.", "r²SCAN+rVV10 can give a metal moments that are too large, or that the real one lacks, and can choose the wrong order."], "caution": "Some of these results are doubtful; see the notes after them.", "values": {"sites": {"Pu": {"Vzz_1e21_V_per_m2": null}, "Hg": {"Vzz_1e21_V_per_m2": 8.23, "asymmetry": 0.99, "isotope": "201Hg", "quadrupole_coupling_size_MHz": 77.0, "highest_NQR_line_MHz": 44.3}, "In": {"Vzz_1e21_V_per_m2": 11.9, "asymmetry": 0.45, "isotope": "115In", "quadrupole_coupling_size_MHz": 223, "highest_NQR_line_MHz": 36.5}, "Sb": {"Vzz_1e21_V_per_m2": 33.6, "asymmetry": 0.24, "isotope": "121Sb", "quadrupole_coupling_size_MHz": 441, "highest_NQR_line_MHz": 131}}}, "structure": {"cell": {"a": 4.374, "b": 4.562, "c": 4.976}, "sites": [["Pu", "1a", 0, 0, 0], ["Hg", "1d", 0.5, 0, 0.5], ["In", "1g", 0, 0.5, 0.5], ["Sb", "1f", 0.5, 0.5, 0]], "relaxed_in": "r²SCAN+rVV10", "starting_structure": "a calculated one from the Alexandria database"}, "ground_state": {"method": "r²SCAN+rVV10", "program": "dft", "energy_above_hull_meV_per_atom": 0, "magnetic_order": "antiferromagnetic"}, "notes_on_the_results": {"notes": ["In 10²¹ V/m², Vzz comes out as +10.4 (asymmetry 0.29) at Pu. That isn't given as a value, since the f shell may be partly filled, and this calculation can't be relied on for which of its orbitals are filled.", "At In and Sb, a coarser mesh of k-points may change the gradient by up to a quarter, or by 0.04 × 10²¹ V/m² where it is small.", "Where the asymmetry is near 1, Vzz's sign and axis say little."]}, "run_times": {"this_property": ["r²SCAN+rVV10 single point with electric field gradients (8 atoms, 1,944 k-points, spin-polarised): 89 s on 16 vCPUs (Intel Xeon).", "r²SCAN+rVV10 single point with electric field gradients on a coarser k-mesh as a check (8 atoms, 1,000 k-points, spin-polarised): 46 s on 16 vCPUs (Intel Xeon).", "Together these used 36 vCPU-minutes."]}}